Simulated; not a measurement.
{"material": "amorphous Hf₀.₆Si₀.₄O₁.₇₁N₀.₁₉ on 4H-SiC", "family": "amorphous insulators on GaN and silicon carbide", "design": {"channel": "4H-SiC", "host": "Hf", "guest": "Si", "share": 0.4, "nitrogen": 0.1}, "what": "one cell of amorphous Hf₀.₆Si₀.₄O₁.₇₁N₀.₁₉", "formula": "Hf21N6O61Si14", "method": "Quenched from the melt with the learned potential PET-MAD, which also gave the vibrations, and relaxed with its cell in r²SCAN (our DFT code). The gap with vibrations is from one snapshot, so its difference from the gap at rest is noisy. A gap is at Γ. It passes over one filled level for every 20 anions, and up to as many empty ones that are spread over fewer than ten atoms. The optical permittivity is from r²SCAN in VASP.", "check_against_measurements": {"summary": "Barriers for holes were compared with 18 photoemission values from three groups, mostly of simple oxides on GaN. A change of insulator within one group's values was 0.63 eV off, against 1.03 eV for predicting no change, but among the metal oxides alone it was hardly better than predicting no change. Barriers for electrons failed the same check (1.6 eV off, no better than no change), and oxynitrides, the interface's own dipole and the other properties are unchecked.", "properties": {"barrier for holes": {"bar": "missed, with an error in a change of 0.63 eV, where 0.5 was allowed and predicting no change gives 1.03", "least_change_taken_as_resolved": "0.65 eV"}}, "failed": {"barrier for electrons": "an error in a change of 1.63 eV, against a bar of 0.50 and 1.60 for predicting no change"}}, "known_limit": "Against 12 measured cases on GaN and SiC, ten of this method's conduction edges were within about 0.8 eV, as often high as low. MgO's was about 3 eV too low, and that of an oxide of Al and Ti 1.5 eV too high. So a change in the barrier for electrons between insulators was no better than predicting none.", "caveats": ["By our own rule, a cell is partly crystallised if its cations' strongest Bragg peak is over half a perfect crystal's. Glassy ones have 0.15 to 0.4 of it, and some lie between.", "The hybrid's gaps of these glasses can miss those of real films by about 2 eV either way. Silica's is 9.9 eV against a measured 8.9 (Afanas'ev and Stesmans, 2000), and MgO's barriers on GaN are 2.3 eV for holes and 0.1 for electrons, against a measured 1.2 and 2.8 (Supardan and colleagues, 2019)."], "quench_ps": 13.8, "partly_crystallised": false, "density_g_cm3": 6.069, "optical_permittivity_zz": 3.324, "gap_ev": {"r2scan": 4.488, "hse06": 5.436, "dielectric_dependent_pbe0": 6.638, "dielectric_dependent_pbe0_with_vibrations": 6.821}, "cations": {"Hf": {"anions_around": 5.667, "median_bond_angstrom": 2.091}, "Si": {"anions_around": 4.0, "median_bond_angstrom": 1.639}}, "largest_force_left_ev_angstrom": 0.043, "structure_from_learned_potential": {"lattice_angstrom": [[11.239, 0.0, 0.0], [0.0, 11.239, 0.0], [0.0, 0.0, 11.239]], "sites_fractional": [["O", 0.4577, 0.3127, 0.5251], ["O", 0.8566, 0.2415, 0.1044], ["Si", 0.7158, 0.4553, 0.9915], ["O", 0.6313, 0.4499, 0.5878], ["Si", 0.7237, 0.8553, 0.7159], ["O", 0.2168, 0.3944, 0.096], ["N", 0.9367, 0.2834, 0.4232], ["O", 0.1653, 0.8349, 0.9178], ["O", 0.092, 0.6021, 0.0252], ["Si", 0.2262, 0.1503, 0.5506], ["Hf", 0.3611, 0.3778, 0.3707], ["Hf", 0.9659, 0.1073, 0.3848], ["O", 0.4012, 0.4652, 0.694], ["O", 0.8581, 0.4713, 0.6003], ["Hf", 0.9891, 0.9161, 0.9462], ["O", 0.0875, 0.0926, 0.5302], ["O", 0.6231, 0.9995, 0.4155], ["Hf", 0.7451, 0.2611, 0.2403], ["Si", 0.8772, 0.7299, 0.3495], ["O", 0.3764, 0.52, 0.9237], ["O", 0.9662, 0.4749, 0.2316], ["O", 0.4301, 0.2095, 0.3196], ["O", 0.6987, 0.1481, 0.8598], ["O", 0.2234, 0.154, 0.6955], ["Hf", 0.073, 0.3944, 0.4912], ["O", 0.5603, 0.3078, 0.7499], ["Hf", 0.5334, 0.6167, 0.9415], ["Hf", 0.731, 0.6129, 0.5817], ["O", 0.7904, 0.2599, 0.68], ["O", 0.8417, 0.934, 0.7415], ["O", 0.6565, 0.8786, 0.1374], ["O", 0.0795, 0.0198, 0.2872], ["N", 0.3382, 0.0597, 0.5092], ["O", 0.5713, 0.4343, 0.9931], ["Si", 0.7458, 0.9376, 0.4572], ["Hf", 0.3854, 0.3809, 0.0541], ["O", 0.0008, 0.2725, 0.8784], ["Hf", 0.9882, 0.992, 0.6569], ["Hf", 0.1636, 0.1917, 0.8509], ["Si", 0.8282, 0.6587, 0.8565], ["Si", 0.3069, 0.4683, 0.8058], ["O", 0.2012, 0.8342, 0.4067], ["Hf", 0.091, 0.6645, 0.8725], ["N", 0.8171, 0.8663, 0.3448], ["O", 0.3806, 0.9035, 0.7065], ["Si", 0.46, 0.681, 0.4437], ["Si", 0.4689, 0.8597, 0.8074], ["Hf", 0.2761, 0.8953, 0.5658], ["Hf", 0.8503, 0.188, 0.9453], ["O", 0.4284, 0.4222, 0.2167], ["O", 0.0203, 0.0569, 0.8192], ["O", 0.2691, 0.8829, 0.121], ["O", 0.1149, 0.8767, 0.6468], ["O", 0.707, 0.8579, 0.5716], ["O", 0.6063, 0.1991, 0.1645], ["O", 0.7534, 0.4405, 0.133], ["O", 0.6671, 0.233, 0.4116], ["O", 0.8533, 0.668, 0.4748], ["N", 0.7499, 0.7065, 0.7361], ["O", 0.6034, 0.1217, 0.6306], ["O", 0.0596, 0.3472, 0.6609], ["O", 0.8537, 0.0176, 0.0067], ["Si", 0.2689, 0.9229, 0.9813], ["Hf", 0.1285, 0.5189, 0.1749], ["O", 0.0177, 0.7285, 0.3209], ["Si", 0.8281, 0.5085, 0.2401], ["O", 0.1971, 0.5552, 0.7785], ["O", 0.4786, 0.7169, 0.8108], ["O", 0.6073, 0.9033, 0.7889], ["O", 0.1934, 0.4514, 0.3456], ["O", 0.4556, 0.0162, 0.1986], ["O", 0.3515, 0.7315, 0.5295], ["O", 0.7619, 0.4335, 0.3458], ["O", 0.2209, 0.2792, 0.4815], ["O", 0.2134, 0.6648, 0.2379], ["O", 0.9355, 0.5571, 0.8187], ["O", 0.274, 0.3354, 0.8582], ["O", 0.7913, 0.3686, 0.9035], ["O", 0.3951, 0.2086, 0.0762], ["O", 0.9828, 0.8729, 0.1236], ["Hf", 0.1292, 0.8547, 0.2418], ["Hf", 0.8116, 0.9418, 0.1739], ["O", 0.5848, 0.6636, 0.5033], ["O", 0.4682, 0.7658, 0.3285], ["O", 0.8222, 0.0944, 0.2706], ["N", 0.9297, 0.7626, 0.8965], ["Hf", 0.4886, 0.8456, 0.1745], ["O", 0.4804, 0.7, 0.0757], ["Hf", 0.5152, 0.1272, 0.475], ["Hf", 0.779, 0.3337, 0.505], ["Si", 0.6603, 0.2022, 0.7347], ["Hf", 0.2122, 0.6475, 0.4169], ["N", 0.7251, 0.5985, 0.9483], ["O", 0.4066, 0.9062, 0.935], ["O", 0.8083, 0.6494, 0.2464], ["O", 0.3867, 0.5547, 0.4187], ["Hf", 0.9188, 0.39, 0.754], ["O", 0.8619, 0.0223, 0.5118], ["O", 0.0984, 0.567, 0.5186], ["Si", 0.5102, 0.3869, 0.6394], ["Si", 0.4691, 0.1557, 0.1868], ["O", 0.2135, 0.0551, 0.9568]]}, "structure_after_r2scan": {"lattice_angstrom": [[10.808, -0.016, 0.328], [-0.016, 11.459, -0.047], [0.328, -0.047, 11.501]], "sites_fractional": [["O", 0.4647, 0.3169, 0.5317], ["O", 0.8591, 0.2382, 0.0942], ["Si", 0.7105, 0.4557, 0.9908], ["O", 0.6386, 0.4535, 0.5986], ["Si", 0.7265, 0.8473, 0.7078], ["O", 0.2099, 0.408, 0.1096], ["N", 0.9446, 0.2885, 0.4206], ["O", 0.1681, 0.8261, 0.9158], ["O", 0.0874, 0.611, 0.0384], ["Si", 0.2253, 0.1597, 0.5515], ["Hf", 0.3675, 0.3797, 0.3784], ["Hf", 0.9732, 0.1126, 0.3849], ["O", 0.4006, 0.4631, 0.7084], ["O", 0.8763, 0.4675, 0.5878], ["Hf", 0.9896, 0.9185, 0.9409], ["O", 0.0836, 0.107, 0.5304], ["O", 0.6238, 0.9928, 0.4239], ["Hf", 0.7484, 0.2578, 0.2348], ["Si", 0.8681, 0.7233, 0.3337], ["O", 0.3641, 0.5161, 0.9361], ["O", 0.9554, 0.4777, 0.2344], ["O", 0.4327, 0.2098, 0.3306], ["O", 0.7003, 0.1461, 0.8501], ["O", 0.2183, 0.1636, 0.6945], ["Hf", 0.0694, 0.4102, 0.4969], ["O", 0.5574, 0.3041, 0.7502], ["Hf", 0.5199, 0.6179, 0.942], ["Hf", 0.7462, 0.6095, 0.5806], ["O", 0.7948, 0.2637, 0.673], ["O", 0.8412, 0.9298, 0.7369], ["O", 0.6628, 0.8837, 0.1398], ["O", 0.0877, 0.0137, 0.2931], ["N", 0.337, 0.0627, 0.5114], ["O", 0.5611, 0.4344, 0.9975], ["Si", 0.7517, 0.9315, 0.4561], ["Hf", 0.3818, 0.373, 0.0651], ["O", 0.0037, 0.2795, 0.8698], ["Hf", 0.9818, 0.0101, 0.6574], ["Hf", 0.1627, 0.1871, 0.8534], ["Si", 0.8253, 0.6606, 0.8541], ["Si", 0.3018, 0.4592, 0.8222], ["O", 0.1887, 0.828, 0.4101], ["Hf", 0.0893, 0.6608, 0.885], ["N", 0.8229, 0.8638, 0.339], ["O", 0.3732, 0.8901, 0.6961], ["Si", 0.4786, 0.6787, 0.4403], ["Si", 0.46, 0.8541, 0.7969], ["Hf", 0.2745, 0.8986, 0.5577], ["Hf", 0.8508, 0.1841, 0.9372], ["O", 0.4311, 0.4134, 0.2204], ["O", 0.0031, 0.0687, 0.8229], ["O", 0.2694, 0.8823, 0.1147], ["O", 0.1104, 0.8968, 0.6487], ["O", 0.7187, 0.8476, 0.5667], ["O", 0.6084, 0.1866, 0.1678], ["O", 0.7481, 0.4407, 0.1281], ["O", 0.6763, 0.2245, 0.4106], ["O", 0.8633, 0.6615, 0.4583], ["N", 0.7556, 0.7038, 0.732], ["O", 0.6067, 0.1226, 0.6298], ["O", 0.0686, 0.3552, 0.6588], ["O", 0.8492, 0.0187, 0.0065], ["Si", 0.2635, 0.919, 0.979], ["Hf", 0.1234, 0.5373, 0.1863], ["O", 0.0091, 0.7135, 0.2778], ["Si", 0.8109, 0.5064, 0.2384], ["O", 0.1856, 0.5376, 0.7947], ["O", 0.468, 0.7144, 0.8144], ["O", 0.6022, 0.898, 0.7744], ["O", 0.1972, 0.4615, 0.352], ["O", 0.4476, 0.0123, 0.2152], ["O", 0.3616, 0.7389, 0.5167], ["O", 0.7453, 0.4249, 0.3411], ["O", 0.2245, 0.286, 0.4833], ["O", 0.231, 0.6719, 0.2429], ["O", 0.9341, 0.5583, 0.8165], ["O", 0.2762, 0.326, 0.8719], ["O", 0.7871, 0.3652, 0.9037], ["O", 0.3843, 0.2037, 0.0977], ["O", 0.9919, 0.8861, 0.1161], ["Hf", 0.1301, 0.8497, 0.2423], ["Hf", 0.8202, 0.9518, 0.1754], ["O", 0.6, 0.6598, 0.5044], ["O", 0.4942, 0.7556, 0.324], ["O", 0.8341, 0.0996, 0.27], ["N", 0.9254, 0.7632, 0.8989], ["Hf", 0.4918, 0.8459, 0.1803], ["O", 0.4757, 0.7161, 0.0685], ["Hf", 0.522, 0.1282, 0.479], ["Hf", 0.7797, 0.3339, 0.4983], ["Si", 0.6621, 0.2017, 0.731], ["Hf", 0.2274, 0.6483, 0.4177], ["N", 0.7165, 0.5947, 0.9429], ["O", 0.402, 0.9162, 0.9183], ["O", 0.7808, 0.6433, 0.2495], ["O", 0.4038, 0.5537, 0.4209], ["Hf", 0.9199, 0.3935, 0.7516], ["O", 0.8631, 0.0214, 0.5068], ["O", 0.1054, 0.5799, 0.5253], ["Si", 0.5116, 0.3863, 0.6462], ["Si", 0.4631, 0.15, 0.1998], ["O", 0.1903, 0.0424, 0.9565]]}, "run_times": ["r²SCAN and HSE06 on the channel's crystal in our DFT code (8 atoms): 8 s on 16 vCPUs (Intel Xeon).", "melt, quench and vibrations of the glass with PET-MAD, 6 runs (102 atoms): 2,027 to 3,447 s each on 4 vCPUs (AMD EPYC).", "r²SCAN relaxation of the glass in our DFT code, 6 runs (102 atoms): 190 to 937 s each on 16 vCPUs (AMD EPYC, Intel Xeon).", "levels of the glass in our DFT code, once with HSE06 and twice with dielectric-dependent PBE0, 6 runs (102 atoms): 334 to 642 s each on 16 vCPUs (AMD EPYC).", "melt and quench of the insulator on the channel with PET-MAD, 10 runs (281 atoms): 1,062 to 3,410 s each on 16 vCPUs (AMD EPYC, Intel Xeon).", "r²SCAN relaxation of the stack in our DFT code, 10 runs (377 atoms): 217 to 727 s each on 16 vCPUs (AMD EPYC, Intel Xeon)."]}